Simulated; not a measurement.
{"formula": "CdSnAsP", "space_group": "Cc", "property": "Seebeck coefficient against doping and temperature", "of": {"carriers": "holes"}, "method": {"name": "Boltzmann equation at a constant relaxation time, on r²SCAN's bands with spin–orbit coupling and without rVV10", "program": "The DFT code and BoltzTraP2 26.3.1", "known_error": "In our tests on 18 doped crystals with gaps under 1 eV in r²SCAN, it missed 76 measured coefficients by 24 μV/K in the median, and nine in ten by under 100."}, "notes": ["BoltzTraP2 interpolated the bands from 401 k-points that symmetry leaves distinct, and misses further points near the edges by about 2 meV.", "The undoped values hang on the gap, and the coefficient above all on the assumption that electrons and holes have the same relaxation time. At 300 K they hold only for a perfect crystal, since a real one's defects can outnumber so few carriers.", "Each mass is that of one parabolic band with as many holes and the same conductivity or Seebeck coefficient. Those are of the holes alone, and count the undoped crystal's own among them.", "The values without an axis are for grains of all orientations side by side. In so low a symmetry the axes are the conductivity's principal ones, which are found anew at each doping and temperature.", "While one sign of carrier conducts, the coefficient depends on how the relaxation time changes with energy, and not on its length. The second set of values has scattering in proportion to the density of states, which in doped crystals missed measurements by more, nearly always falling short, and sometimes had the wrong sign.", "Doping only moves the Fermi level in the static crystal's bands, which is crude at 10²¹ per cm³. Phonon drag and polarons are left out, and whether the crystal can be so doped or so heated isn't calculated."], "caution": "Some of these results are doubtful; see the notes after them.", "structure": {"cell": {"a": 8.501, "b": 8.502, "c": 7.228, "beta": 125.65}, "sites": [["Cd", "4a", 0, 0.1354, 0], ["Sn", "4a", 0.0113, 0.3777, 0.5008], ["As", "4a", 0.1341, 0.1243, 0.7497], ["P", "4a", 0.1296, 0.3808, 0.2514]], "relaxed_in": "r²SCAN+rVV10", "starting_structure": "a calculated one from the Open Quantum Materials Database"}, "values": {"net_doping_per_cm3": [1e+18, 1e+19, 1e+20, 1e+21], "seebeck_coefficient_microvolt_per_K": {"300 K": [392, 226, 115, 45], "600 K": [441, 368, 203, 85], "900 K": [-59, 387, 266, 117]}, "seebeck_coefficient_with_scattering_by_density_of_states_microvolt_per_K": {"300 K": [253, 92, 43, 20], "600 K": [-315, 176, 91, 36], "900 K": [-220, -239, 108, 51]}, "seebeck_coefficient_by_axis_microvolt_per_K": {"best conducting": {"300 K": [360, 201, 111, 43], "600 K": [442, 355, 197, 82], "900 K": [-46, 385, 259, 114]}, "second": {"300 K": [429, 250, 115, 46], "600 K": [448, 378, 206, 85], "900 K": [-74, 391, 268, 117]}, "third": {"300 K": [425, 245, 121, 46], "600 K": [431, 378, 210, 88], "900 K": [-59, 386, 273, 122]}}, "conductivity_over_relaxation_time_1e18_per_ohm_m_s": {"300 K": [0.08, 0.71, 5.7, 47], "600 K": [0.068, 0.58, 5.4, 46], "900 K": [0.31, 0.57, 5.0, 43]}, "conductivity_over_relaxation_time_by_axis_1e18_per_ohm_m_s": {"best conducting": {"300 K": [0.12, 0.99, 6.9, 53], "600 K": [0.085, 0.73, 6.4, 51], "900 K": [0.35, 0.67, 5.9, 49]}, "second": {"300 K": [0.061, 0.6, 5.5, 46], "600 K": [0.062, 0.54, 5.1, 44], "900 K": [0.29, 0.53, 4.8, 42]}, "third": {"300 K": [0.056, 0.54, 4.7, 42], "600 K": [0.057, 0.48, 4.6, 41], "900 K": [0.29, 0.49, 4.4, 40]}}, "undoped_seebeck_coefficient_microvolt_per_K": {"300 K": -482, "600 K": -244, "900 K": -155}, "undoped_seebeck_coefficient_with_scattering_by_density_of_states_microvolt_per_K": {"300 K": -629, "600 K": -298, "900 K": -187}, "undoped_seebeck_coefficient_by_axis_microvolt_per_K": {"best conducting": {"300 K": -418, "600 K": -233, "900 K": -149}, "second": {"300 K": -530, "600 K": -254, "900 K": -161}, "third": {"300 K": -517, "600 K": -248, "900 K": -156}}, "undoped_conductivity_over_relaxation_time_1e18_per_ohm_m_s": {"300 K": 0.0005, "600 K": 0.064, "900 K": 0.4}, "undoped_conductivity_over_relaxation_time_by_axis_1e18_per_ohm_m_s": {"best conducting": {"300 K": 0.00059, "600 K": 0.072, "900 K": 0.44}, "second": {"300 K": 0.00046, "600 K": 0.06, "900 K": 0.38}, "third": {"300 K": 0.00045, "600 K": 0.059, "900 K": 0.38}}, "undoped_carriers_of_each_sign_per_cm3": {"300 K": 770000000000000.0, "600 K": 1.2e+17, "900 K": 9.8e+17}, "fermi_level_below_the_valence_band_top_eV": {"300 K": [-0.04, 0.03, 0.12, 0.34], "600 K": [-0.17, -0.05, 0.09, 0.33], "900 K": [-0.3, -0.16, 0.03, 0.31]}, "conductivity_mass_in_electron_masses": {"300 K": [0.35, 0.4, 0.5, 0.6], "600 K": [0.47, 0.48, 0.52, 0.62], "900 K": [0.54, 0.54, 0.56, 0.65]}, "seebeck_mass_in_electron_masses": {"300 K": [0.46, 0.56, 0.92, 1.5], "600 K": [0.85, 0.88, 1.1, 1.5], "900 K": [1.1, 1.1, 1.2, 1.5]}, "highest_power_factor_over_relaxation_time_1e10_W_per_m_K2_s": {"300 K": 9.9, "600 K": 33, "900 K": 60}, "doping_at_that_power_factor_per_cm3": {"300 K": 7e+20, "600 K": 7e+20, "900 K": 9e+20}, "seebeck_coefficient_at_that_power_factor_microvolt_per_K": {"300 K": 55, "600 K": 98, "900 K": 126}, "with_a_coefficient_of_at_least_100_microvolt_per_K": {"highest_power_factor_over_relaxation_time_1e10_W_per_m_K2_s": {"300 K": 8.0, "600 K": 33}, "doping_at_that_power_factor_per_cm3": {"300 K": 1e+20, "600 K": 7e+20}, "seebeck_coefficient_at_that_power_factor_microvolt_per_K": {"300 K": 102, "600 K": 101}}, "gap_of_these_bands_eV": 0.38}, "ground_state": {"method": "r²SCAN+rVV10", "program": "dft", "energy_above_hull_meV_per_atom": 2, "magnetic_order": "none"}, "notes_on_the_results": {"notes": ["The undoped crystal's own electrons and holes change the coefficient by 10 μV/K or more up to 10¹⁸ per cm³ at 600 K and up to 10¹⁹ at 900 K, and the second set's often at heavier doping and lower temperature too. Those values, of which some even have their sign reversed, hang on the gap, and on giving electrons and holes the same relaxation time. r²SCAN usually makes a gap too narrow. HSE06 gives these bands a gap of 0.74 eV.", "The bands have a gap of 0.38 eV, against a gap of 0.40 eV without spin–orbit coupling.", "Within 0.3 eV of their top, the valence bands have maxima at Γ (one valley), at Γ (one valley, 0.11 eV lower) and at Γ (one valley, 0.27 eV lower).", "The highest power factor is sought among the dopings of 10¹⁷ to 10²¹ per cm³ that give the coefficient the carriers' own sign, and leave the Fermi level within 0.5 eV of the gap. At 300 and 600 K its coefficient is under 100 μV/K in size, so the carriers' own conduction of heat would leave a poor thermoelectric.", "The remaining notes are on the crystal's structure and ground state.", "In r²SCAN+rVV10, a gap as narrow as this crystal's is often half the real one, or less."]}, "run_times": {"this_property": ["r²SCAN single point, 2 runs (8 atoms): 7 s (48 k-points) and 16 s (180 k-points) on 4 vCPUs (AMD EPYC).", "r²SCAN single point with band energies (8 atoms, 5×5×5 k-mesh, bands at 172 k-points): 17 s on 16 vCPUs (AMD EPYC).", "r²SCAN single point with band energies (8 atoms, 5×5×5 k-mesh, bands at 5 k-points): 12 s on 4 vCPUs (AMD EPYC).", "r²SCAN+SOC single point with band energies, 4 runs (8 atoms, 100 k-points): from 24 s (bands at 29 k-points) to 2.1 min (bands at 198 k-points) on 16 vCPUs (Intel Xeon), summing to 4.5 min.", "BoltzTraP2, band interpolation and Boltzmann transport (8 atoms, 12 bands, 401 irreducible k-points): 20 s on 4 vCPUs (AMD EPYC).", "BoltzTraP2, band interpolation and search for valleys (8 atoms, 12 bands, 401 irreducible k-points): 17 s on 4 vCPUs (AMD EPYC).", "Together these used 81 vCPU-minutes."]}}